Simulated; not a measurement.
{"material": "amorphous Ge₄₇Te₃₆Se₁₇", "nominal_atomic_percent": {"Ge": 47.0, "Se": 17.0, "Te": 36.0}, "how_its_cells_were_made": "A learned potential (a NEP) cooled 6 melts of about 100 atoms (starting temperature 1200 K) at 0.7 to 2.1 K/ps, under 0.3 GPa, and another, PET-MAD, annealed them. VASP, in r²SCAN+rVV10 without spin, then relaxed each glass's atoms and volume at 0 K. The melts were cooled under a load, which was chosen to bring six trial glasses near their measured densities. So fast a quench leaves more disorder than a real glass has, and the composition may really crystallise or unmix.", "cell": "Number 3 of 6. One cell's values scatter about the glass's.", "atoms_in_the_cell": {"Ge": 47, "Se": 17, "Te": 36}, "structure": {"method": "A learned potential's quench, last relaxed in r²SCAN+rVV10 by our DFT code.", "cubic_cell_side_angstrom": 14.38, "positions_angstrom": {"Ge": [[1.16, 11.1, 5.11], [14.03, 2.41, 11.74], [7.58, 14.25, 5.82], [0.9, 5.4, 2.84], [11.94, 12.57, 10.6], [12.77, 2.2, 0.62], [3.97, 1.18, 6.95], [2.61, 11.32, 7.34], [7.38, 13.67, 14.02], [4.38, 7.39, 1.16], [13.19, 9.49, 8.53], [5.5, 10.57, 12.32], [3.83, 8.19, 4.68], [10.15, 2.11, 13.24], [7.97, 2.28, 1.94], [4.15, 1.81, 11.82], [5.63, 1.28, 4.96], [5.79, 11.48, 5.43], [12.67, 12.84, 3.26], [7.74, 4.03, 9.81], [7.37, 7.5, 3.54], [6.04, 1.21, 0.79], [1.66, 6.99, 4.79], [8.19, 5.61, 14.18], [7.96, 2.8, 12.06], [1.3, 2.53, 9.79], [9.86, 10.15, 1.04], [1.45, 9.62, 1.9], [1.83, 2.73, 0.69], [4.63, 4.2, 8.95], [9.77, 9.03, 5.46], [13.12, 8.87, 14.13], [10.97, 13.86, 6.86], [9.58, 3.75, 0.76], [10.7, 2.45, 4.7], [2.22, 9.61, 12.02], [0.46, 13.04, 8.23], [7.7, 5.84, 6.56], [9.95, 11.49, 6.72], [9.74, 0.9, 2.96], [0.47, 6.69, 7.25], [11.63, 5.67, 13.01], [1.22, 2.85, 7.27], [8.92, 12.09, 12.67], [10.61, 7.03, 8.85], [1.3, 7.37, 10.93], [1.48, 13.43, 12.21]], "Se": [[0.36, 8.93, 4.14], [6.14, 5.87, 9.72], [6.21, 2.47, 8.63], [7.64, 9.75, 4.1], [9.26, 1.18, 6.95], [9.19, 6.31, 4.46], [2.9, 0.97, 13.82], [3.82, 10.94, 10.65], [4.28, 13.05, 6.96], [0.78, 12.63, 3.26], [0.29, 1.58, 2.04], [7.68, 10.36, 11.45], [1.52, 8.39, 8.67], [5.38, 6.4, 4.29], [3.0, 4.03, 10.78], [13.71, 0.23, 12.58], [1.73, 1.01, 5.92]], "Te": [[11.78, 10.33, 2.93], [13.34, 11.39, 6.55], [1.06, 7.24, 0.77], [1.38, 11.22, 14.09], [8.36, 8.25, 7.75], [0.11, 11.52, 10.48], [9.24, 6.47, 11.93], [9.61, 13.99, 10.95], [11.63, 3.99, 2.4], [7.17, 7.83, 0.93], [12.96, 7.72, 11.61], [4.77, 0.07, 2.84], [12.66, 0.51, 5.06], [3.23, 4.58, 6.78], [10.68, 10.63, 9.18], [7.49, 12.21, 7.53], [3.28, 4.23, 2.24], [11.14, 7.69, 1.23], [8.76, 13.04, 3.82], [12.26, 7.61, 6.64], [11.58, 3.39, 11.28], [5.27, 12.15, 14.33], [9.7, 4.53, 8.04], [4.45, 8.21, 12.9], [11.44, 14.2, 1.24], [13.75, 5.14, 9.22], [12.58, 0.22, 8.84], [13.19, 3.68, 6.87], [4.09, 9.82, 2.6], [7.19, 3.28, 4.24], [0.54, 4.3, 13.38], [4.65, 9.42, 6.85], [6.12, 4.09, 13.44], [2.7, 0.28, 9.99], [6.8, 0.4, 11.55], [11.3, 11.1, 13.25]]}}, "density": {"method": "The volume that VASP's r²SCAN+rVV10 gave after the learned potential's quench.", "known_error": "It was about 4% under the measured density in 32 chalcogenide glasses and films.", "g_per_cm3": 5.22}, "thermal_conductivity": {"method": "Calculated by the harmonic theory of Allen and Feldman, in r²SCAN+rVV10 without spin, by our plane-wave PAW DFT code. That relaxed the cell's atoms again at its volume, to 0.003 eV/Å, and found its force constants by perturbation theory, at 300 eV and Γ. They were interpolated to 4×4×4 wavevectors. The long-ranged forces of the Born charges are left out in this cell, and the levels there are smeared by 0.05 eV. A mode's diffusivity sums its couplings to the others by the heat flux, and we gave that sum's delta function a Gaussian's standard deviation of 0.35 meV, which is four spacings of the lower half of the modes. The modes have Bose–Einstein statistics, and the structure is frozen at every temperature. Anharmonicity, the long free paths of sound waves, any electrons' heat and a film's interfaces are left out.", "known_error": "It usually reads low, and it failed its check on changes. For about 35 chalcogenide glasses and films at room temperature, it gave a median of about 0.75 of the measured value, and 0.6 to 1.15 for eight in ten. Most bulk selenides read about 0.7, as did Ge₂Sb₂Te₅, the best-measured film, while one laboratory's films and two Te-rich glasses mostly read high. It followed the changes among bulk Ge–Ga–Se glasses, but among like tellurides it did worse than assuming none. Other temperatures are unchecked, and many such glasses soften or crystallise below 600 K.", "at_300_k_w_per_m_k": 0.16, "along_x_y_and_z_at_300_k_w_per_m_k": [0.188, 0.15, 0.141], "by_temperature_w_per_m_k": {"100 K": 0.146, "150 K": 0.154, "200 K": 0.157, "250 K": 0.159, "300 K": 0.16, "400 K": 0.161, "500 K": 0.161, "600 K": 0.161}, "notes_on_the_results": {"cautions": ["Its response to a field was very uneven, or off by over 10% by the program's estimate, so it was run again without the field."]}}, "notes_on_the_results": {"remarks": ["1 of the 6 melts showed Bragg peaks at first, and ended amorphous only when cooled again, faster."]}, "run_times": ["r²SCAN+rVV10 relaxation, perturbation theory with a field and Allen–Feldman sums in our DFT code (100 atoms): 1,248 s on 16 vCPUs (AMD EPYC).", "r²SCAN+rVV10 relaxation, perturbation theory and Allen–Feldman sums in our DFT code (100 atoms): 996 s on 16 vCPUs (AMD EPYC)."]}